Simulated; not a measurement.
{"formula": "Hf3TaNi2", "space_group": "Fmm2", "property": "optical response and colour of a metal", "method": {"name": "r²SCAN", "program": "dft", "known_error": "In our tests on 21 metals, its reflectance near 633 nm missed the measured one by 4 percentage points in the median, but by 19 to 28 in copper, TiN and AuAl₂, and in an earlier test by 38 in VN."}, "notes": ["The spectrum is that of independent particles, without local fields or spin–orbit coupling. The free electrons' damping isn't calculated, but taken as 0.1 eV. The transitions between bands are smeared by 0.1 eV, and their lifetimes, which would smooth peaks and dips, are left out.", "A reflectance is a flat surface's at normal incidence, and the colour is that of its mirror reflection in daylight. They and ε are means over polarisations. The film is free-standing and has that mean ε, and the sunlight is AM1.5G. The sphere is far smaller than the wavelength, and a value for a range is a mean over photon energy.", "The lowest plasmon is taken as the first energy at which ε₁ rises through zero with an ε₂ under 2, or under 5 if that zero is sharp. The strongest peak of energy loss can lie far higher. Over 8 eV ε₁ often grazes zero, so the plasmon can be many eV wide, and another zero could have counted. Its energy hasn't been tested against measurement."], "structure": {"cell": {"a": 5.097, "b": 9.023, "c": 8.875}, "sites": [["Hf", "4a", 0, 0, 0], ["Hf", "8c", 0, 0.161, 0.3391], ["Ta", "4a", 0, 0, 0.6748], ["Ni", "8b", 0.25, 0.25, 0.0903]], "relaxed_in": "r²SCAN", "starting_structure": "a calculated one from the Open Quantum Materials Database"}, "values": {"unscreened_plasma_energy_of_free_electrons_eV": 2.77, "least_unscreened_plasma_energy_over_polarisations_eV": 2.33, "polarisation_of_plasmon_and_onset": "along a", "lowest_plasmon_eV": 17.76, "interband_onset_eV": null, "reflectance_percent": {"450 nm": 54, "550 nm": 61, "633 nm": 63, "650 nm": 63}, "permittivity_at_633_nm": {"ε1": -7.9, "ε2": 24}, "interband_ε2": {"0.5 eV": 127, "0.75 eV": 91, "1 eV": 54, "1.25 eV": 44, "1.5 eV": 35, "2 eV": 23, "3 eV": 13, "5 eV": 7.3}, "plasmonic_quality_−ε1/ε2_at_633_nm": 0.33, "colour_CIELAB": {"L*": 82, "a*": 0, "b*": 6, "C*": 6}, "sunlight_absorbed_by_an_opaque_piece_percent": 35, "daylight_through_a_10_nm_film_percent": 21, "width_of_hyperbolic_range_eV": 0.0, "absorption_of_a_small_sphere_in_water_um2_per_um3": {"400 to 700 nm": 16, "700 to 1350 nm": 3.8}, "mean_interband_ε2_from_800_to_2500_nm": 65}, "ground_state": {"method": "r²SCAN", "program": "dft", "energy_above_hull_meV_per_atom": 48, "magnetic_order": "none"}, "notes_on_the_results": {"notes": ["The free electrons' plasma energy is 2.77 eV (3.2 along a, 2.8 along b and 2.3 along c). The plasmon is given for light polarised along a, where the crystal conducts best. That polarisation's ε₁ first rises through zero at 1.03 eV, but with an ε₂ of 53 that is too damped to count as a plasmon. The lowest zero that is sharp, or has little loss, is the plasmon at 17.76 eV.", "For light polarised along a, the ε₂ of the transitions between bands is already over 1 at 0.3 eV, the lowest energy that is looked at, so no onset is given. A clear window, in which it stays under 1 just above the plasmon, is looked for only where the plasmon lies under 5 eV.", "At 633 nm, depending on the polarisation, it reflects 67% along a, 59% along b and 64% along c, a contrast of 8 points.", "The absorption of a small sphere of it in water has no strong, clear peak between 0.5 and 5 eV, but rises to 64 μm² per μm³ by 5 eV. The sphere's plasmon needs ε₁ near −3.5 and a small ε₂.", "From 5.14 eV to 5.57 eV, ε₁ is negative for one polarisation and positive for another, and that is the widest of several such stretches. But to count as hyperbolic it has to be larger in size than ε₂ in both, and no such range is 0.05 eV wide. Within that stretch it comes nearest at 5.36 eV, where ε is −1.3 + 8.1i along a, 0.48 + 7.0i along b and −1.1 + 7.0i along c."]}, "run_times": {"this_property": ["r²SCAN single point with independent-particle optics (6 atoms, 640 k-points, 320-point k-mesh for the optics, 126 bands, k·p interpolation between the k-points): 2.1 min on 4 vCPUs (AMD EPYC)."]}}